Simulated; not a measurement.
{"formula": "SrYAgF6", "space_group": "P-31c", "property": "relaxed structure and formation energy", "method": {"name": "r²SCAN", "program": "dft", "known_error": "On oxides and halides in our tests, it missed measured formation enthalpies by 0.07 eV per atom and volumes by 1% on average. Its competing phases and elements may have used any of our builds. Put on one zero, their energies agreed within 0.13 meV per atom in nine of ten, but about one magnetic run in fifty ended in another state."}, "notes": ["A learned potential took the relaxation's first steps, and DFT finished it. No distortion of lower symmetry was looked for, except any that an order of spins or orbitals brings, so the crystal may be unstable against one.", "The hull is built from a list of measured and predicted phases of these elements, in the same method. Most of those were relaxed by a learned potential and then loosely by DFT, which in a few left the potential's cell as it was.", "In our tests the cohesive energies of 22 transition metals missed by 0.4 eV per atom on average, and a compound carries its elements' errors in proportion.", "Our list of phases has no other structure of this formula, so none was compared.", "r²SCAN puts Cu's and Ag's filled d levels too high, so such a compound's gap is typically 1 to 2 eV too narrow, and can close."], "values": {"formation_energy_eV_per_atom": -3.554, "energy_above_hull_meV_per_atom": 129, "cohesive_energy_eV_per_atom": 5.12, "band_gap_eV": 3.65, "gap_is_direct": true, "least_direct_gap_eV": 3.65, "density_g_per_cm3": 4.17, "volume_Å3_per_atom": 17.63, "magnetic_order": "none", "dimensions_of_bonding": 3, "is_polar": false, "nearest_neighbours_Å": {"Y–F": 2.18, "Sr–F": 2.43, "Ag–F": 2.46}, "neighbours": {"Ag": "6 F at 2.46 Å [AgF₆ octahedron, angles 78 to 98°]", "Sr": "6 F at 2.43 Å [SrF₆ octahedron]", "Y": "6 F at 2.18 Å [YF₆ octahedron, angles 84 to 92°]", "F": "1 Y at 2.18 Å, 1 Sr at 2.43 Å and 1 Ag at 2.46 Å"}, "shortest_distances_of_other_pairs_Å": {"Ag–Y": 3.44}, "lowest_mixture_of_other_formulas": [{"formula": "Sr4Y3F17", "space_group": "P1", "share_of_atoms": 0.667, "formation_energy_eV_per_atom": -4.388, "structure_is_by_analogy": true}, {"formula": "AgF", "space_group": "P6_3/mmc", "share_of_atoms": 0.167, "formation_energy_eV_per_atom": -1.159, "structure_is_from": "our own calculations"}, {"formula": "YAgF4", "space_group": "Pnma", "share_of_atoms": 0.167, "formation_energy_eV_per_atom": -3.386, "structure_is_by_analogy": true}], "energy_above_that_mixture_meV_per_atom": 129}, "structure": {"cell": {"a": 5.956, "c": 10.329}, "sites": [["Ag", "2c", "1/3", "2/3", 0.25], ["Sr", "2b", 0, 0, 0], ["Y", "2d", "2/3", "1/3", 0.25], ["F", "12i", 0.0369, 0.3537, 0.6333]], "relaxed_in": "r²SCAN", "before_relaxation": {"source": "a calculated one from the Alexandria database", "space_group": "P-31c", "cell": {"a": 6.032, "c": 10.481}, "sites": [["Ag", "2c", "1/3", "2/3", 0.25], ["Sr", "2b", 0, 0, 0], ["Y", "2d", "2/3", "1/3", 0.25], ["F", "12i", 0.0396, 0.3539, 0.633]]}}, "notes_on_the_results": {"notes": ["Through its 6 F, Ag shares edges with 3 Y, and corners with 6 Sr. Through its 6 F, Sr shares corners with 6 Ag and 6 Y. Through its 6 F, Y shares edges with 3 Ag, and corners with 6 Sr.", "The formation energy is relative to fcc Ag, fcc Sr (ferromagnetic in r²SCAN, unlike the real metal; the moments lower that metal by about 8 meV per Sr atom), hcp Y (ferromagnetic in r²SCAN, unlike the real metal; the moments lower that metal by about 40 meV per Y atom) and F₂ molecules.", "The AgF in the mixture lies 20 meV per atom below a measured form, which is in space group Fm-3m (COD 9008598).", "No moments survive from a start with parallel spins.", "The band gap is direct, at Γ."]}, "run_times": {"relaxation_and_ground_state": ["The learned potential PET-MAD, first guess at the structure, which DFT may not use (18 atoms): 12 s on 4 vCPUs (AMD EPYC).", "r²SCAN single point, 2 runs (18 atoms): 14 s (48 k-points, spin-polarised) and 32 s (150 k-points) on 4 vCPUs (AMD EPYC).", "r²SCAN relaxation (18 atoms, 48 k-points, 5 steps): 11 s on 16 vCPUs (AMD EPYC).", "r²SCAN single point with band energies (18 atoms, 48 k-points, bands at 38 k-points): 12 s on 16 vCPUs (AMD EPYC).", "r²SCAN single point with band energies (18 atoms, 48 k-points, bands at 15 k-points): 12 s on 4 vCPUs (AMD EPYC).", "Together these used 11 vCPU-minutes."]}}